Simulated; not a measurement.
{"series": "The ions of ReOₙMe, in the gas", "what_changes": "the number of O ligands, n", "about": "These values are gathered from the members' own records, and the series may have further members that aren't given here. A pair of members is compared in the methods that have both. The methods disagree on it if two put it in opposite orders, each by more than any stated margin, and it's otherwise too close to tell if one is within that margin. Signs are counted likewise. A percentage is null where the mean size is within the margin. Agreement between methods doesn't show that they're right.", "quantities": [{"quantity": "the vertical ionisation energy, in eV", "methods_and_checks": ["Single points in PySCF, in a triple-zeta basis with diffuse functions (quadruple zeta for CCSD(T)), on ωB97X-D3(BJ) structures, with a shared spin–orbit shift and, unless the value is vertical, zero-point energy. A member may never have been made. The check that follows covers only the members that are marked as within it. On 24 measured vertical ionisation energies of transition metals' compounds (d⁰ and d¹⁰ halides and oxides, metallocenes and two carbonyls), ωB97M-V is off by a mean of 0.22 eV (2.3%), which passes the limit of 5% that was set beforehand, as do its trends."], "members": [{"member": "ReMe", "note": "It's within the check.", "ωB97M-V": 7.29, "PBE0-D3(BJ)": 6.91, "r²SCAN-D4": 6.82, "B2GP-PLYP-D3(BJ)": 7.15, "CCSD(T)": 7.09}, {"member": "Re(O)Me", "note": "It's within the check.", "ωB97M-V": 8.46, "PBE0-D3(BJ)": 8.25, "r²SCAN-D4": 8.22, "B2GP-PLYP-D3(BJ)": 8.55, "CCSD(T)": 8.37}, {"member": "ReO2Me", "note": "It's within the check.", "ωB97M-V": 9.35, "PBE0-D3(BJ)": 9.15, "r²SCAN-D4": 9.0, "B2GP-PLYP-D3(BJ)": 9.28, "CCSD(T)": 9.19}, {"member": "ReO3Me", "note": "It's within the check. In the reference determinant of B2GP-PLYP-D3(BJ), ReO3Me⁺ at the neutral's structure is a mixture of spins (⟨S²⟩ is 0.96, against 0.75 for a pure doublet), which makes B2GP-PLYP-D3(BJ) less sure.", "ωB97M-V": 11.94, "PBE0-D3(BJ)": 11.73, "r²SCAN-D4": 11.55, "B2GP-PLYP-D3(BJ)": 12.26, "CCSD(T)": 11.96}], "agreement": {"margin": 0.05, "all methods": {"on_each_member's_sign": {"agree": 4, "disagree": 0}, "on_each_pair's_order": {"agree": 6, "disagree": 0}}, "PBE0-D3(BJ) against ωB97M-V": {"on_each_member's_sign": {"agree": 4, "disagree": 0}, "on_each_pair's_order": {"agree": 6, "disagree": 0}, "mean_difference": -0.25, "mean_absolute_difference_as_percent_of_the_mean_size": 2.7, "mean_absolute_difference_in_changes_between_members_as_percent_of_their_mean_size": 3.6}, "r²SCAN-D4 against ωB97M-V": {"on_each_member's_sign": {"agree": 4, "disagree": 0}, "on_each_pair's_order": {"agree": 6, "disagree": 0}, "mean_difference": -0.362, "mean_absolute_difference_as_percent_of_the_mean_size": 3.9, "mean_absolute_difference_in_changes_between_members_as_percent_of_their_mean_size": 4.9}, "B2GP-PLYP-D3(BJ) against ωB97M-V": {"on_each_member's_sign": {"agree": 4, "disagree": 0}, "on_each_pair's_order": {"agree": 6, "disagree": 0}, "mean_difference": 0.05, "mean_absolute_difference_as_percent_of_the_mean_size": 1.7, "mean_absolute_difference_in_changes_between_members_as_percent_of_their_mean_size": 10.4}, "CCSD(T) against ωB97M-V": {"on_each_member's_sign": {"agree": 4, "disagree": 0}, "on_each_pair's_order": {"agree": 6, "disagree": 0}, "mean_difference": -0.108, "mean_absolute_difference_as_percent_of_the_mean_size": 1.3, "mean_absolute_difference_in_changes_between_members_as_percent_of_their_mean_size": 4.9}}}, {"quantity": "the adiabatic ionisation energy, in eV", "methods_and_checks": ["Single points in PySCF, in a triple-zeta basis with diffuse functions (quadruple zeta for CCSD(T)), on ωB97X-D3(BJ) structures, with a shared spin–orbit shift and, unless the value is vertical, zero-point energy. A member may never have been made. Each ion has the lowest form that any start reached. Other isomers weren't searched for, and may lie lower. The check that follows covers only the members that are marked as within it. On 23 measured adiabatic ionisation energies of transition metals' compounds (small oxides, carbonyls, Cp compounds and three monofluorides), ωB97M-V is off by a mean of 0.22 eV (2.9%), which passes the limit of 5% that was set beforehand, as do its trends."], "members": [{"member": "ReMe", "ωB97M-V": 7.29, "PBE0-D3(BJ)": 6.91, "r²SCAN-D4": 6.82, "B2GP-PLYP-D3(BJ)": 7.15, "CCSD(T)": 7.1}, {"member": "Re(O)Me", "note": "The doublet of Re(O)Me⁺ lies too close to its quartet to be sure of its spin.", "ωB97M-V": 8.42, "PBE0-D3(BJ)": 8.21, "r²SCAN-D4": 8.18, "B2GP-PLYP-D3(BJ)": 8.48, "CCSD(T)": 8.35}, {"member": "ReO2Me", "ωB97M-V": 9.07, "PBE0-D3(BJ)": 8.84, "r²SCAN-D4": 8.7, "B2GP-PLYP-D3(BJ)": 8.76, "CCSD(T)": 8.94}, {"member": "ReO3Me", "note": "ReO3Me⁺ has 1 new O–C contact at a bonding distance (1.46 Å). So this value isn't comparable with an intact ion's.", "ωB97M-V": 10.22, "PBE0-D3(BJ)": 10.26, "r²SCAN-D4": 10.37, "B2GP-PLYP-D3(BJ)": 10.38, "CCSD(T)": 10.32}], "agreement": {"margin": 0.05, "all methods": {"on_each_member's_sign": {"agree": 4, "disagree": 0}, "on_each_pair's_order": {"agree": 6, "disagree": 0}}, "PBE0-D3(BJ) against ωB97M-V": {"on_each_member's_sign": {"agree": 4, "disagree": 0}, "on_each_pair's_order": {"agree": 6, "disagree": 0}, "mean_difference": -0.195, "mean_absolute_difference_as_percent_of_the_mean_size": 2.5, "mean_absolute_difference_in_changes_between_members_as_percent_of_their_mean_size": 13.6}, "r²SCAN-D4 against ωB97M-V": {"on_each_member's_sign": {"agree": 4, "disagree": 0}, "on_each_pair's_order": {"agree": 6, "disagree": 0}, "mean_difference": -0.233, "mean_absolute_difference_as_percent_of_the_mean_size": 3.5, "mean_absolute_difference_in_changes_between_members_as_percent_of_their_mean_size": 21.1}, "B2GP-PLYP-D3(BJ) against ωB97M-V": {"on_each_member's_sign": {"agree": 4, "disagree": 0}, "on_each_pair's_order": {"agree": 6, "disagree": 0}, "mean_difference": -0.0575, "mean_absolute_difference_as_percent_of_the_mean_size": 1.9, "mean_absolute_difference_in_changes_between_members_as_percent_of_their_mean_size": 17.1}, "CCSD(T) against ωB97M-V": {"on_each_member's_sign": {"agree": 4, "disagree": 0}, "on_each_pair's_order": {"agree": 6, "disagree": 0}, "mean_difference": -0.0725, "mean_absolute_difference_as_percent_of_the_mean_size": 1.4, "mean_absolute_difference_in_changes_between_members_as_percent_of_their_mean_size": 9.9}}}, {"quantity": "the adiabatic electron affinity, in eV", "methods_and_checks": ["Single points in PySCF, in a triple-zeta basis with diffuse functions (quadruple zeta for CCSD(T)), on ωB97X-D3(BJ) structures, with a shared spin–orbit shift and, unless the value is vertical, zero-point energy. A member may never have been made. Each ion has the lowest form that any start reached. Other isomers weren't searched for, and may lie lower. The check that follows covers only the members that are marked as within it. On 36 measured adiabatic electron affinities of transition metals' compounds (mostly oxides and carbonyls, with only two halides), ωB97M-V is off by a mean of 0.20 eV (9.8%), which passes the limit of 12% that was set beforehand, as do its trends."], "members": [{"member": "ReMe", "ωB97M-V": 0.52, "PBE0-D3(BJ)": 0.54, "r²SCAN-D4": 0.55, "B2GP-PLYP-D3(BJ)": 0.46, "CCSD(T)": 0.64}, {"member": "Re(O)Me", "note": "The methods disagree on the spin of Re(O)Me⁻: the doublet is lower in r²SCAN-D4 and B2GP-PLYP-D3(BJ), by up to 0.05 eV. The relaxed Re(O)Me⁻ is taken as the quartet in every method.", "ωB97M-V": 1.09, "PBE0-D3(BJ)": 1.01, "r²SCAN-D4": 0.96, "B2GP-PLYP-D3(BJ)": 0.94, "CCSD(T)": 1.08}, {"member": "ReO2Me", "ωB97M-V": 2.17, "PBE0-D3(BJ)": 2.08, "r²SCAN-D4": 1.99, "B2GP-PLYP-D3(BJ)": 1.97, "CCSD(T)": 2.09}, {"member": "ReO3Me", "ωB97M-V": 1.46, "PBE0-D3(BJ)": 1.33, "r²SCAN-D4": 1.19, "B2GP-PLYP-D3(BJ)": 1.13, "CCSD(T)": 1.29}], "agreement": {"margin": 0.05, "all methods": {"on_each_member's_sign": {"agree": 4, "disagree": 0}, "on_each_pair's_order": {"agree": 6, "disagree": 0}}, "PBE0-D3(BJ) against ωB97M-V": {"on_each_member's_sign": {"agree": 4, "disagree": 0}, "on_each_pair's_order": {"agree": 6, "disagree": 0}, "mean_difference": -0.07, "mean_absolute_difference_as_percent_of_the_mean_size": 6.1, "mean_absolute_difference_in_changes_between_members_as_percent_of_their_mean_size": 8.6}, "r²SCAN-D4 against ωB97M-V": {"on_each_member's_sign": {"agree": 4, "disagree": 0}, "on_each_pair's_order": {"agree": 6, "disagree": 0}, "mean_difference": -0.138, "mean_absolute_difference_as_percent_of_the_mean_size": 11.6, "mean_absolute_difference_in_changes_between_members_as_percent_of_their_mean_size": 17.9}, "B2GP-PLYP-D3(BJ) against ωB97M-V": {"on_each_member's_sign": {"agree": 4, "disagree": 0}, "on_each_pair's_order": {"agree": 6, "disagree": 0}, "mean_difference": -0.185, "mean_absolute_difference_as_percent_of_the_mean_size": 14.1, "mean_absolute_difference_in_changes_between_members_as_percent_of_their_mean_size": 16.2}, "CCSD(T) against ωB97M-V": {"on_each_member's_sign": {"agree": 4, "disagree": 0}, "on_each_pair's_order": {"agree": 6, "disagree": 0}, "mean_difference": -0.035, "mean_absolute_difference_as_percent_of_the_mean_size": 7.3, "mean_absolute_difference_in_changes_between_members_as_percent_of_their_mean_size": 17.7}}}, {"quantity": "the peak of the total cross section for ionisation by electrons, in Å²", "methods_and_checks": ["The binary-encounter-Bethe (BEB) model, on PySCF's Hartree–Fock orbitals with its threshold moved to DFT's ionisation energy, or on G₀W₀'s levels from ωB97X-D3(BJ). Both have core potentials beyond Ne. On 1 measured peak cross section of a transition metal's compound, BEB on Hartree–Fock's levels is off by 0.30 Å² (2.0%), but that is too few to judge."], "members": [{"member": "ReMe", "BEB on Hartree–Fock's levels": 8.91, "BEB on G₀W₀'s levels": 10.9}, {"member": "Re(O)Me", "BEB on Hartree–Fock's levels": 9.31, "BEB on G₀W₀'s levels": 11.0}, {"member": "ReO2Me", "BEB on Hartree–Fock's levels": 9.63, "BEB on G₀W₀'s levels": 11.2}, {"member": "ReO3Me", "BEB on Hartree–Fock's levels": 10.4, "BEB on G₀W₀'s levels": 11.8}], "agreement": {"BEB on G₀W₀'s levels against BEB on Hartree–Fock's levels": {"on_each_member's_sign": {"agree": 4, "disagree": 0}, "on_each_pair's_order": {"agree": 6, "disagree": 0}, "mean_difference": 1.66, "mean_absolute_difference_as_percent_of_the_mean_size": 17.4, "mean_absolute_difference_in_changes_between_members_as_percent_of_their_mean_size": 39.5}}}, {"quantity": "the mean static electronic polarisability, in Å³", "methods_and_checks": ["ωB97M-V without its VV10 term, in PySCF, with all electrons in x2c-TZVPPall and diffuse functions. The polarisability is the electronic part alone, from the dipole in small static fields. The check that follows covers only the members that are marked as within it. On 16 measured polarisabilities (of hydrides, halides, three metallocenes and OsO4), ωB97M-V is off by a mean of 0.31 Å³ (3.6%), which passes the limit of 6% that was set beforehand, as do its trends."], "members": [{"member": "ReMe", "ωB97M-V": 11.2}, {"member": "Re(O)Me", "ωB97M-V": 9.64}, {"member": "ReO2Me", "ωB97M-V": 8.66}, {"member": "ReO3Me", "ωB97M-V": 8.71}]}]}